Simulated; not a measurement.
{"formula": "MnGaSe3", "space_group": "Cmc2_1", "property": "lattice thermal conductivity", "of": {"temperature_K": 600}, "method": {"name": "the phonons' Boltzmann equation with three-phonon, four-phonon and isotope scattering but none by electrons or spins, and wave-like tunnelling between branches, on forces from r²SCAN+rVV10", "program": "The DFT code, phono3py 4.13 and FourPhonon 1.3, with our own scripts for the force constants", "known_error": "In our test on six metals, against the lattice's part in published calculations that have the electrons' scattering, three came within 15% and three were about 2 to 4 times too high, and four carbides and nitrides that we checked for their high values were 4 to 9 times too high."}, "notes": ["The crystal is taken as perfectly ordered, and any mixing of its elements on one kind of site, as in a solid solution, would usually lower the conductivity, and greatly if their masses differ widely.", "The conductivity is a mean over directions, for the perfect lattice as it is at 0 K, whether or not that survives to this temperature.", "The force constants were fitted to the forces in 142 randomly displaced supercells, without the long-range forces of Born charges, which need a gap.", "Across weak bonds the value is the least sure: in three layered crystals, other random supercells moved it by 11 to 24%, and the ratio of the best direction to the worst by up to 37%.", "The forces are those of the ferromagnetic state that was calculated, at 0 K. Heat that the spins carry is left out, and so is their scattering of phonons. That scattering would lower the lattice's part, above all where the spins are disordered.", "The strongest bonds set the cubic forces' share, which says little of a loosely held atom.", "The carriers' medians are weighted by the heat that each mode carries, and that of the free path needn't be the product of the other two. These medians follow whichever modes still carry the heat, so more scattering can raise them.", "The carriers' speed along a direction is only its part that way, and the figures that name no direction are of the mean.", "Branches are counted from the lowest at each wavevector.", "The phonons' mesh has 918 wavevectors, and a listed mode's share of the heat is that of all its equivalent wavevectors together. The modes nearest Γ also stand for the longer waves that the mesh misses, so their shares, and those of the lowest frequencies, depend on the mesh.", "Tunnelling between branches is in the conductivity, and is left out of the shares of the heat and of the medians.", "An element's sites are numbered in the order in which the structure lists them.", "The heat capacity and the diffusivity too are the vibrations' alone.", "The supercells' electrons are smeared by 0.2 eV, which weakens any anomaly that comes from the Fermi surface.", "Wavevectors q are in the reciprocal axes of the conventional cell. After ≡ comes the shortest equivalent one.", "The remaining notes are on the crystal's structure and ground state.", "Without a U, r²SCAN+rVV10 can turn an insulating sulfide or selenide with moments into a metal, as r²SCAN did GaV₄S₈ in our tests, though most such metals had no gap in HSE06 either.", "r²SCAN+rVV10 can give a metal moments that are too large, or that the real one lacks, and can choose the wrong order."], "values": {"conductivity_W_per_m_K": 1.8, "conductivity_by_axis_W_per_m_K": {"a": 2.9, "b": 0.36, "c": 2.2}, "isotopically_pure_conductivity_W_per_m_K": 1.8, "conductivity_in_100_nm_grains_W_per_m_K": 1.5, "conductivity_by_axis_within_one_100_nm_grain_W_per_m_K": {"a": 2.4, "b": 0.28, "c": 1.8}, "frequency_below_which_heat_is_carried_in_100_nm_grains_cm-1": {"50%": 54, "90%": 101}, "percent_of_heat_by_the_lowest_three_branches_in_100_nm_grains": 56, "lattice_thermal_diffusivity_mm2_per_s": 1.0, "isochoric_heat_capacity_MJ_per_m3_K": 1.79, "heat_carriers": {"median_free_path_nm": 11, "median_speed_km_per_s": 1.7, "median_lifetime_ps": 6.3, "percent_of_heat_capacity_that_carries_half_the_heat": 2.3}, "heat_carriers_along_the_best_direction": {"median_speed_km_per_s": 1.5, "median_lifetime_ps": 5.1, "percent_of_heat_capacity_that_carries_half_the_heat": 2.4}, "heat_carriers_along_the_worst_direction": {"median_speed_km_per_s": 1.1, "median_lifetime_ps": 17, "percent_of_heat_capacity_that_carries_half_the_heat": 0.13}, "frequency_below_which_heat_is_carried_cm-1": {"50%": 46, "90%": 95}, "percent_of_heat_by_frequency_cm-1": {"0 to 40": 44, "40 to 60": 20, "60 to 80": 17, "80 to 100": 11, "100 to 120": 5, "over 120": 4}, "percent_of_heat_by_branch": {"1": 19, "2": 21, "3": 23, "4": 6, "5": 6, "6": 5, "7 to 30": 20}, "modes_that_carry_the_most_heat": [{"branch": 3, "at": "q = (0, 0, 1/9)", "equivalent_wavevectors": 2, "frequency_cm-1": 27, "speed_km_per_s": 4.5, "lifetime_ps": 31, "percent_of_heat": 3.0}, {"branch": 3, "at": "q = (0, 1/3, 1/9)", "equivalent_wavevectors": 4, "frequency_cm-1": 28, "speed_km_per_s": 4.2, "lifetime_ps": 21, "percent_of_heat": 2.9}, {"branch": 3, "at": "q = (1/17, 0, 0)", "equivalent_wavevectors": 2, "frequency_cm-1": 22, "speed_km_per_s": 4.0, "lifetime_ps": 39, "percent_of_heat": 2.5}, {"branch": 2, "at": "q = (1/17, 1/3, 1/9)", "equivalent_wavevectors": 8, "frequency_cm-1": 22, "speed_km_per_s": 2.4, "lifetime_ps": 29, "percent_of_heat": 2.2}, {"branch": 2, "at": "q = (1/17, 0, 1/9)", "equivalent_wavevectors": 4, "frequency_cm-1": 20, "speed_km_per_s": 2.6, "lifetime_ps": 39, "percent_of_heat": 2.0}, {"branch": 3, "at": "q = (1/17, 1/3, 0)", "equivalent_wavevectors": 4, "frequency_cm-1": 25, "speed_km_per_s": 3.5, "lifetime_ps": 21, "percent_of_heat": 1.9}, {"branch": 3, "at": "q = (1/17, 1/3, 1/9)", "equivalent_wavevectors": 8, "frequency_cm-1": 34, "speed_km_per_s": 3.7, "lifetime_ps": 8.9, "percent_of_heat": 1.6}, {"branch": 3, "at": "q = (1/17, 0, 1/9)", "equivalent_wavevectors": 4, "frequency_cm-1": 33, "speed_km_per_s": 4.0, "lifetime_ps": 8.8, "percent_of_heat": 1.1}], "heat_capacity_weighted_anharmonic_linewidth_percent_of_frequency": 3.6, "cubic_forces_at_classical_thermal_displacements_percent_of_harmonic": 28, "four_phonon_percent_of_heat_carrying_phonons_scattering": 13, "tunnelling_percent_of_conductivity": 7}, "structure": {"cell": {"a": 3.783, "b": 19.388, "c": 6.225}, "sites": [["Mn", "4a", 0, 0.1688, 0], ["Ga", "4a", 0, 0.3809, 0.0689], ["Se", "4a", 0, 0.0625, 0.7319], ["Se", "4a", 0, 0.2724, 0.2723], ["Se", "4a", 0, 0.3931, 0.6911]], "relaxed_in": "r²SCAN+rVV10", "starting_structure": "a calculated one from the Alexandria database"}, "ground_state": {"method": "r²SCAN+rVV10", "program": "dft", "energy_above_hull_meV_per_atom": 26, "magnetic_order": "ferromagnetic"}, "notes_on_the_results": {"notes": ["In r²SCAN+rVV10 the crystal has no gap, or one of under 0.1 eV. Heat that electrons carry, which is most of a good metal's, is left out, and so is their scattering of phonons. In our test, InAs, InSb and black phosphorus, whose calculated gaps are under 0.1 eV, came within 13% of their measured conductivities. Cu, TiC and θ-TaN came within 15% of the lattice's part in published calculations that have that scattering, but W was 4 times as high. Al was about 2 to 3.5 times as high as published even without it. TiN, HfN, TaC and NbC, which were checked for their high values, were 4 to 9 times as high as published lattice parts.", "The conductivity would be 16% higher without four-phonon scattering, and 3% lower in the relaxation-time approximation.", "Our own correction for the longest sound waves, which phono3py's mesh samples poorly, gives 9% of the conductivity.", "The grains' walls are taken to scatter every phonon. The conductivity in grains includes 0.13 W/(m K) of tunnelling, which was calculated again with the walls' scattering added to the modes' widths. The values by axis within one grain include tunnelling.", "Tunnelling isn't calculated again for the mean values without four-phonon scattering and with one isotope of each element, but is held at 0.13 W/(m K).", "By the fitted force constants, the lowest optical mode at Γ is 44 cm⁻¹, moving the atoms mostly along a, with 58% of its kinetic energy on Se (32% on Se1 and 21% on Se3), 30% on Ga and 11% on Mn; and the lowest mode of the waves that double the cell, at the zone-boundary point q = (1, 0, 0) ≡ (0, 1, 0), is 14 cm⁻¹, moving the atoms mostly along c, with 65% of its kinetic energy on Se (23% on Se2 and 22% on Se3), 20% on Ga and 15% on Mn. Under 40 cm⁻¹ the fit can be off by tens of cm⁻¹, and can hide a weak instability. A mode can be low because its atoms are heavy, so these shares needn't show which atom is held most loosely.", "A separate calculation of its harmonic spectrum, by frozen waves, found no imaginary mode at its own wavevectors."]}, "run_times": {"this_property": ["Drawing of randomly displaced supercells: 2 s on 4 vCPUs (AMD EPYC).", "r²SCAN+rVV10 single point, 146 runs (spin-polarised): from 27 s (30 atoms, 36 k-points) to 4.8 min (50 atoms, 3×3×3 k-mesh) on 16 vCPUs, summing to 3.2 h.", "phono3py and FourPhonon, phonon Boltzmann transport with three-phonon scattering and randomly sampled four-phonon processes, after a fit of force constants to given forces (10 atoms, 918 three-phonon q-points): 4.5 min on 16 vCPUs (AMD EPYC).", "Together these used 53 vCPU-hours."]}}